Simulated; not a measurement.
{"material": "amorphous Sn₇₂Zn₂₈ oxide", "family": "amorphous oxide semiconductors", "design": {"base": "Sn", "second": "Zn", "second_percent": 28, "third": null, "third_percent": 0, "fourth": null, "fourth_percent": 0}, "nominal_atomic_percent": {"O": 63.24, "Sn": 26.47, "Zn": 10.29}, "method": "One cell of this glass, which learned potentials quenched from the melt and DFT then relaxed. One cell's values scatter about the glass's. Springs kept the hot anions from pairing. So fast a quench leaves more disorder than a real glass has, and the composition may really crystallise or unmix. VASP then calculated the cells in r²SCAN+rVV10 at one k-point, without spin. A cell counts as relaxed if no force is over 0.15 eV/Å. A learned potential proposes how the ions follow a strain or a field, and directions in which it slides are pinned. That can leave one cell's modulus a fifth too high. The moduli are Voigt's averages, an upper bound. Neighbours are counted within 1.32 times the cation's usual distance to its three nearest anions, and their means are over the cations. The mean bond length averages each kind of bond's median. The formation energy is from the elements' crystals and molecules, whose runs had their own cutoff and k-meshes, with no correction. The electrons' responses are plain r²SCAN's. The spectrum is of independent electrons on a finer mesh, with the empty bands raised by HSE06's shift. Tauc's line is fitted where α is 30,000 to 200,000 per cm, and no gap is given where it ends well below the cells' lowest transitions. The index is at 633 nm, from ε∞ in a finite field, with that spectrum's dispersion.", "check_against_measurements": {"summary": "Against measurements on dense films and bulk glasses of oxides and oxynitrides, this method's mean error, and its root-mean-square error in a change, were: density 1% low and 5% (45 cases); Young's modulus 18% low and 21% (29 cases); index 1% high and 3% (34 cases); dielectric constant κ 3% low and 37% (76 cases); Tauc gap 13% low and 23% (31 cases, and 1 with no value). Over amorphous materials of all sorts, they were 1% high and 2% for 50 bond lengths, and 1% high and 13% for 53 coordination numbers. No formation energy or thermal conductivity was compared.", "properties": {"density": {"bar": "met", "least_change_taken_as_resolved": "12%"}, "Young's modulus": {"bar": "missed, with an error in a change of 21% (23% among films), against a bar of 11% and 64% for predicting no change", "least_change_taken_as_resolved": "26%"}, "refractive index": {"bar": "missed, with an error in a change of 4.1% among films, against a bar of 3.5% and 19% for predicting no change", "least_change_taken_as_resolved": "7%"}, "dielectric constant κ": {"bar": "missed, with an error in a change of 37% (45% among films), against a bar of 15% and 90% for predicting no change", "least_change_taken_as_resolved": "57%"}, "mean bond length": {"bar": "missed, with an error in a change of 2.7% among films, against a bar of 2% and 22% for predicting no change", "least_change_taken_as_resolved": "4%"}, "mean coordination number": {"bar": "missed, with an error in a change of 13% (15% among films), against a bar of 10% and 69% for predicting no change", "least_change_taken_as_resolved": "17%"}}}, "atoms_in_the_cell": {"O": 63, "Sn": 26, "Zn": 11}, "density_g_per_cm3": 6.402, "youngs_modulus_gpa": 115.99, "mean_coordination": 5.514, "mean_bond_length_angstrom": 2.051, "formation_energy_ev_per_atom": -1.698, "bulk_modulus_gpa": 124.922, "shear_modulus_gpa": 43.111, "failures": [], "structure_from_the_learned_potential": {"cubic_cell_side_angstrom": 10.818, "positions_angstrom": {"O": [[8.432, 7.434, 7.579], [7.597, 9.824, 6.52], [2.712, 5.582, 10.622], [5.661, 7.981, 5.178], [6.58, 9.68, 10.031], [0.053, 5.143, 9.483], [10.8, 0.56, 10.088], [4.787, 2.483, 9.195], [5.091, 5.398, 0.456], [0.829, 8.495, 4.191], [2.961, 6.521, 5.328], [1.722, 7.534, 1.487], [8.71, 6.438, 4.911], [6.998, 7.768, 0.871], [8.926, 9.441, 9.14], [3.231, 10.753, 2.959], [4.104, 5.203, 7.875], [8.811, 1.653, 5.942], [0.302, 6.705, 6.842], [1.19, 1.86, 3.073], [10.367, 0.169, 4.448], [3.592, 3.059, 4.513], [5.933, 7.249, 8.046], [9.967, 3.528, 4.358], [5.025, 2.525, 2.263], [8.219, 4.349, 1.682], [5.818, 10.193, 2.24], [1.028, 3.976, 6.148], [5.233, 0.17, 4.927], [6.832, 4.178, 7.964], [9.481, 8.276, 2.178], [8.667, 10.494, 0.961], [1.846, 0.855, 5.405], [5.032, 10.304, 7.916], [6.154, 5.811, 3.029], [3.545, 2.229, 6.944], [0.052, 1.811, 7.372], [0.665, 5.796, 4.079], [9.404, 4.325, 7.155], [7.677, 1.01, 8.656], [3.087, 9.448, 5.205], [4.158, 10.535, 10.499], [2.495, 0.021, 8.144], [6.936, 1.587, 0.216], [0.364, 10.402, 2.023], [10.753, 5.608, 1.245], [3.337, 4.856, 2.782], [0.407, 9.344, 7.028], [4.205, 7.884, 10.234], [6.34, 1.995, 6.588], [5.378, 5.001, 5.617], [7.783, 9.63, 4.099], [3.265, 8.016, 7.413], [6.907, 3.487, 4.225], [9.876, 2.442, 0.989], [1.659, 2.976, 9.432], [2.59, 2.071, 0.881], [7.974, 1.192, 3.27], [10.007, 7.424, 10.189], [9.258, 2.997, 9.347], [4.354, 8.059, 2.28], [1.428, 8.229, 9.339], [7.989, 5.6, 10.258]], "Sn": [[1.442, 10.413, 3.839], [3.207, 1.969, 2.867], [3.291, 9.202, 9.048], [7.241, 0.583, 5.251], [0.731, 1.323, 1.048], [1.721, 7.97, 6.014], [0.234, 7.121, 2.712], [8.695, 8.635, 0.234], [5.257, 9.016, 0.722], [0.056, 1.994, 5.321], [5.096, 4.137, 3.574], [4.621, 6.728, 6.487], [4.778, 9.295, 3.817], [5.063, 3.52, 7.224], [8.836, 1.2, 10.35], [5.757, 0.784, 9.553], [0.358, 3.674, 8.121], [7.023, 8.993, 8.161], [8.105, 2.691, 7.514], [9.513, 4.422, 0.112], [6.854, 5.732, 1.152], [9.211, 10.31, 2.918], [3.687, 0.332, 6.337], [1.058, 6.65, 10.598], [10.238, 5.246, 5.535], [10.258, 8.051, 8.224]], "Zn": [[7.222, 5.344, 4.677], [4.445, 6.002, 9.582], [7.539, 5.897, 8.381], [6.422, 1.211, 2.03], [8.499, 3.115, 3.169], [7.776, 8.146, 5.338], [2.772, 3.766, 0.054], [2.983, 1.832, 8.809], [0.51, 0.137, 8.182], [2.367, 4.778, 4.564], [3.553, 6.376, 1.645]]}}, "structure_relaxed_by_dft": {"cubic_cell_side_angstrom": 10.768, "positions_angstrom": {"O": [[8.648, 7.019, 7.028], [7.578, 9.799, 6.533], [2.649, 5.445, 0.031], [5.744, 8.036, 5.071], [6.43, 9.761, 10.106], [0.076, 5.014, 9.499], [10.529, 0.335, 9.869], [4.299, 2.359, 9.878], [5.118, 4.827, 0.09], [0.692, 8.471, 4.202], [3.076, 6.5, 5.17], [1.47, 7.439, 1.681], [8.979, 6.592, 4.388], [6.898, 7.619, 0.705], [8.631, 9.076, 8.989], [3.252, 10.723, 2.883], [4.077, 5.213, 7.624], [8.91, 1.551, 6.063], [0.482, 6.556, 6.942], [1.395, 2.94, 3.743], [10.557, 0.38, 4.36], [3.947, 3.363, 4.877], [6.072, 7.324, 7.881], [9.74, 3.665, 4.496], [4.904, 2.437, 2.5], [8.029, 4.191, 1.498], [5.864, 10.031, 2.222], [0.977, 4.032, 6.299], [5.264, 0.13, 4.93], [6.594, 4.061, 7.924], [9.466, 8.389, 2.084], [8.576, 10.431, 0.905], [2.263, 0.988, 5.123], [4.977, 10.287, 7.961], [6.085, 5.899, 2.709], [3.838, 2.091, 7.2], [0.403, 1.742, 7.214], [0.726, 5.858, 4.259], [9.258, 4.298, 7.195], [7.368, 1.006, 8.658], [3.048, 9.33, 5.139], [3.912, 10.301, 10.548], [2.448, 10.703, 8.064], [6.83, 1.663, 0.337], [0.483, 10.732, 1.967], [10.47, 5.56, 1.334], [3.401, 4.708, 2.689], [0.334, 9.162, 6.969], [4.261, 7.69, 10.081], [6.369, 2.065, 6.257], [5.692, 5.301, 5.489], [8.043, 9.655, 4.122], [3.269, 8.001, 7.336], [6.999, 3.728, 4.096], [9.863, 2.386, 0.888], [1.342, 2.63, 9.654], [2.437, 2.192, 1.331], [7.998, 1.261, 3.235], [9.946, 7.332, 10.134], [9.158, 2.866, 9.216], [4.179, 8.022, 2.28], [1.409, 8.068, 9.38], [7.973, 5.515, 10.004]], "Sn": [[1.536, 10.24, 3.792], [3.097, 2.001, 3.299], [3.152, 9.046, 9.058], [7.346, 0.556, 5.201], [0.839, 1.409, 0.513], [1.727, 7.81, 5.92], [10.655, 6.975, 2.877], [8.606, 8.544, 0.218], [5.155, 8.86, 0.717], [0.199, 2.21, 5.243], [5.189, 4.241, 3.497], [4.691, 6.819, 6.392], [4.759, 9.266, 3.778], [5.021, 3.637, 6.674], [8.645, 1.17, 10.305], [5.508, 0.852, 9.761], [0.258, 3.525, 8.159], [6.745, 9.2, 8.16], [7.942, 2.662, 7.438], [9.428, 4.333, 0.07], [6.721, 5.574, 0.832], [9.32, 10.428, 2.817], [3.75, 0.26, 6.375], [1.0, 6.525, 10.688], [10.124, 5.324, 5.658], [10.149, 7.839, 8.142]], "Zn": [[7.329, 5.665, 4.257], [4.126, 5.769, 9.468], [7.475, 5.816, 8.112], [6.327, 1.164, 2.134], [8.535, 3.177, 3.091], [7.939, 8.168, 5.404], [3.607, 3.625, 0.585], [2.815, 1.846, 8.787], [0.416, 0.019, 8.004], [2.286, 4.687, 4.518], [3.17, 6.418, 1.909]]}}, "run_times": ["melt and quench on the learned potential PET-MAD-S 1.6 (with VASP's single points, to correct its pressure), 6 runs (98 to 100 atoms): 3,181 to 8,832 s each on 16 vCPUs (AMD EPYC).", "r²SCAN+rVV10 relaxation in VASP, 6 runs (98 to 100 atoms): 694 to 4,778 s each on 16 vCPUs (AMD EPYC, Intel Xeon).", "r²SCAN response to a field in VASP, 4 runs (98 atoms): 1,870 to 6,159 s each on 16 vCPUs (AMD EPYC).", "r²SCAN+rVV10 force constants in VASP, 4 runs (98 atoms): 1,851 to 2,973 s each on 16 vCPUs (AMD EPYC).", "r²SCAN+rVV10 elastic constants in VASP, 6 runs (98 to 100 atoms): 2,627 to 4,374 s each on 16 vCPUs (AMD EPYC, Intel Xeon).", "HSE06 levels in VASP, 4 runs (98 atoms): 241 to 461 s each on 16 vCPUs (AMD EPYC, Intel Xeon).", "r²SCAN optical spectrum in VASP, 4 runs (98 atoms): 1,309 to 1,951 s each on 16 vCPUs (AMD EPYC)."]}